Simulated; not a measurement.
{"material": "amorphous SiO₂/largely crystalline HfO₂ with an oxide layer of 50% La and 50% Y", "family": "dipole layers between amorphous silica and largely crystalline hafnia", "design": {"dopant": "Y", "codopant": "La", "share": 50}, "added_cations_1e14_per_cm2": {"La": 3.63, "Y": 3.63}, "method": "Learned potentials made this structure. NEP89 quenched the two films, and PET-MAD relaxed them, and then, with every mass set to 25 u, melted the middle of the stack at 5000 K, held it at 3200 K for 4.5 ps, cooled it to 1400 K in 9 ps and then to 100 K, and relaxed it. r²SCAN at 500 eV (PAW, Γ point, dipole correction) then relaxed it for up to 12 steps, towards 0.12 eV/Å. Atoms tagged 0 stayed where the potentials put them, and those tagged 2 moved as one body. The undoped stacks' and crystalline oxides' values were calculated beforehand in the DFT code, with the same PAW files. A threshold shift is the vacuum step of a blank, which is the same stack with a layer of HfO₂, less this stack's.", "check_against_measurements": "This method missed its check: for six elements, differences between mean shifts were 0.32 V off, where 0.25 was allowed and predicting no change gives 0.44. That supports a large change's direction, and not its size. The other quantities are unchecked. Measured with Y alone, in other stacks: −0.14 V for 0.1 nm of its oxide, and −0.22 V for 0.7 nm (Zheng et al., IEEE Transactions on Electron Devices, 2022).", "limits": "There is no silicon channel, gate metal or fixed charge, and the layer was put at the interface by hand. The potentials have no explicit long-range electrostatics. PET-MAD's energies favour large dipoles more than r²SCAN's do, so it probably exaggerates differences between layers. The slab's free faces can set its gap. The melt's height is fixed by an assumed volume for each oxide, which the added thickness mostly repeats.", "note": "This is one small glass. Its step scatters from glass to glass by 0.6 to 1.2 V, depending on the layer, so only the mean of many is a prediction. A state's shares are as the DFT code divides it among the atoms, and another division would give other shares.", "zero_of_the_shifts": "The blank only adds HfO₂ to HfO₂, which should shift nothing, yet its vacuum step lies 0.26 ± 0.05 V from that of the stack with no layer, for an unknown cause. So the zero of these shifts is unsure by about that much, and those from the blank were mostly more negative than the measured ones.", "threshold_shift_of_all_cells_V": {"mean": -0.47, "standard_error": 0.073, "cells": 127, "mean_from_the_stack_with_no_layer": -0.209}, "r2SCAN": {"vacuum_step_hafnia_less_silica_eV": -1.324, "slab_gap_eV": 3.943, "highest_filled_state_shares": {"Si": 0.02, "O": 0.94, "Hf": 0.0, "Y": 0.02, "La": 0.02}, "lowest_empty_state_shares": {"Si": 0.0, "O": 0.39, "Hf": 0.6, "Y": 0.0, "La": 0.0}, "threshold_shift_V": -0.542, "largest_force_left_eV_per_angstrom": 0.091, "dopants": {"La": {"effective_coordination_number": 5.26, "oxygen_bond_angstrom": 2.432, "share_of_its_oxygens_on_Si": 0.5, "share_of_its_oxygens_on_Hf": 0.4}, "Y": {"effective_coordination_number": 5.53, "oxygen_bond_angstrom": 2.278, "share_of_its_oxygens_on_Si": 0.38, "share_of_its_oxygens_on_Hf": 0.38}}, "Si_O_Si_bridges": 43, "oxygens_on_one_Si": 11, "O_O_bonds": 0}, "structure_from_the_learned_potentials": {"cell_angstrom": [10.5, 10.5, 29.0], "elements": "Si O O O O Si O Si O O O O O O O O Si O O O O Si Si O Si Si Si Si O O O O O O O O O Si O O O Si Si O O O Si O Si Si Si Si O O Si O O O O O O O Si Si O O Si Si O Si O O O O O O O Hf O O O O O O Hf Hf Hf Hf Hf Hf Hf O O Hf Hf Hf Hf Hf Hf Hf Hf Hf Hf O O O O O Hf O O O Hf O O Hf O O O O O O O O O O O O O Hf O O Hf O O O O O Hf O O O O O Y Y La La O O La O O La O O Y O O O O O O Y", "tags": "00000110011001011111111110001000100000011011111001110100100101001111111022111212111212111222212111111221221221112122111222122212221122221112211211111111111111111111", "positions_angstrom": [[9.438, 1.567, 7.226], [3.667, 6.087, 7.385], [10.252, 8.343, 5.605], [7.912, 2.169, 7.378], [0.241, 3.894, 8.507], [0.63, 6.83, 11.312], [5.827, 5.274, 16.054], [0.986, 3.529, 7.133], [6.335, 0.138, 7.14], [3.653, 6.358, 11.322], [5.889, 9.81, 10.758], [3.45, 8.221, 8.908], [4.907, 9.695, 5.248], [1.54, 2.228, 10.584], [9.073, 8.654, 8.104], [1.084, 5.689, 10.243], [9.621, 4.257, 12.348], [7.789, 0.944, 11.098], [9.941, 6.172, 12.187], [1.651, 7.363, 12.474], [5.724, 10.018, 14.747], [5.158, 6.042, 10.853], [9.122, 1.112, 12.034], [8.734, 4.732, 13.678], [10.253, 4.997, 9.558], [6.342, 1.71, 7.495], [2.511, 9.424, 8.318], [1.383, 8.343, 5.808], [1.002, 5.591, 15.476], [2.467, 2.821, 7.256], [5.47, 8.047, 7.188], [5.261, 2.635, 6.679], [9.347, 4.288, 10.687], [9.355, 0.16, 6.445], [1.267, 4.969, 6.459], [10.402, 2.577, 6.37], [9.43, 6.233, 8.845], [3.481, 10.419, 5.66], [10.253, 1.352, 8.619], [1.814, 10.354, 9.439], [5.372, 6.396, 9.293], [2.72, 5.62, 6.138], [4.932, 3.323, 12.172], [9.291, 0.328, 13.413], [6.028, 1.622, 9.121], [7.298, 8.903, 12.861], [1.766, 2.728, 12.148], [7.583, 8.795, 5.86], [6.082, 9.27, 6.325], [6.289, 0.918, 10.562], [6.841, 8.557, 11.383], [9.24, 7.755, 9.415], [2.229, 6.995, 5.375], [10.271, 0.483, 11.064], [9.071, 9.065, 6.516], [2.196, 9.582, 5.09], [1.767, 1.48, 13.197], [1.453, 8.596, 7.414], [3.56, 4.339, 5.472], [7.927, 8.13, 10.276], [3.37, 10.364, 7.3], [0.026, 8.048, 10.394], [4.518, 7.212, 8.197], [3.714, 2.834, 6.159], [5.439, 3.414, 13.69], [9.647, 3.726, 16.404], [3.252, 7.094, 12.725], [0.537, 4.549, 16.601], [3.304, 3.319, 12.211], [0.72, 0.996, 9.883], [5.328, 1.797, 11.593], [3.457, 1.497, 5.229], [0.279, 9.758, 21.884], [3.783, 1.984, 22.092], [7.327, 8.147, 18.3], [9.105, 2.649, 12.495], [0.663, 0.988, 17.281], [7.282, 0.512, 23.473], [0.269, 8.304, 18.285], [7.278, 9.758, 21.886], [6.33, 0.325, 18.31], [5.409, 8.974, 20.213], [2.147, 3.325, 20.207], [5.53, 6.919, 23.904], [7.43, 4.481, 19.706], [3.781, 0.51, 23.471], [9.062, 7.104, 18.588], [5.563, 2.21, 18.21], [5.864, 6.572, 17.585], [2.03, 8.349, 22.368], [9.031, 3.102, 22.388], [9.029, 4.476, 23.857], [2.032, 1.662, 23.908], [7.233, 9.65, 19.625], [5.531, 8.349, 22.368], [0.192, 9.824, 19.696], [2.078, 2.166, 18.397], [9.281, 1.902, 17.711], [3.876, 4.762, 19.72], [2.078, 7.222, 18.52], [3.544, 9.88, 19.778], [7.28, 5.768, 23.483], [3.78, 5.769, 23.482], [3.698, 6.078, 17.938], [9.03, 6.918, 23.903], [5.529, 9.723, 23.835], [0.232, 3.02, 18.65], [2.028, 4.476, 23.857], [5.531, 3.101, 22.389], [5.166, 7.969, 16.385], [1.812, 3.51, 16.717], [9.045, 0.401, 19.164], [0.28, 5.768, 23.481], [2.068, 5.848, 19.966], [3.778, 4.509, 21.903], [0.281, 0.512, 23.471], [7.782, 7.575, 15.197], [8.55, 1.244, 16.007], [7.468, 2.998, 18.19], [0.279, 4.51, 21.902], [5.53, 4.477, 23.857], [7.281, 4.51, 21.902], [1.996, 8.511, 20.24], [0.281, 1.987, 22.093], [9.033, 9.721, 23.836], [2.029, 6.918, 23.902], [1.763, 0.57, 19.797], [3.78, 7.232, 22.086], [0.279, 7.232, 22.085], [9.031, 8.348, 22.368], [3.85, 0.908, 18.44], [9.025, 3.374, 20.353], [2.032, 3.101, 22.388], [9.031, 1.661, 23.91], [7.28, 7.232, 22.085], [7.282, 1.986, 22.094], [7.767, 5.658, 17.951], [5.364, 2.322, 16.28], [0.303, 4.55, 19.88], [5.533, 1.661, 23.91], [2.031, 9.723, 23.836], [5.684, 5.752, 19.536], [9.026, 8.542, 20.222], [3.776, 9.757, 21.883], [8.058, 9.81, 14.846], [0.704, 0.449, 15.054], [7.453, 3.491, 15.194], [3.796, 4.346, 15.533], [10.203, 9.094, 15.183], [3.848, 3.439, 18.22], [9.867, 6.918, 14.44], [5.608, 3.268, 20.171], [3.983, 8.52, 12.954], [4.002, 0.265, 13.325], [0.766, 3.934, 12.58], [9.156, 5.858, 20.078], [4.548, 10.04, 16.602], [2.892, 0.019, 15.28], [0.364, 5.644, 17.954], [3.292, 8.803, 18.127], [6.068, 7.106, 11.695], [5.508, 4.497, 11.198], [3.807, 6.206, 13.963], [5.79, 7.619, 14.311]]}, "structure_after_r2SCAN": {"cell_angstrom": [10.5, 10.5, 29.0], "elements": "Si O O O O Si O Si O O O O O O O O Si O O O O Si Si O Si Si Si Si O O O O O O O O O Si O O O Si Si O O O Si O Si Si Si Si O O Si O O O O O O O Si Si O O Si Si O Si O O O O O O O Hf O O O O O O Hf Hf Hf Hf Hf Hf Hf O O Hf Hf Hf Hf Hf Hf Hf Hf Hf Hf O O O O O Hf O O O Hf O O Hf O O O O O O O O O O O O O Hf O O Hf O O O O O Hf O O O O O Y Y La La O O La O O La O O Y O O O O O O Y", "tags": "00000110011001011111111110001000100000011011111001110100100101001111111022111212111212111222212111111221221221112122111222122212221122221112211211111111111111111111", "positions_angstrom": [[9.438, 1.567, 7.226], [3.667, 6.087, 7.385], [10.252, 8.343, 5.605], [7.912, 2.169, 7.378], [0.241, 3.894, 8.507], [0.584, 6.824, 11.282], [5.676, 5.228, 15.926], [0.986, 3.529, 7.133], [6.335, 0.138, 7.14], [3.62, 6.323, 11.234], [5.87, 9.779, 10.768], [3.45, 8.221, 8.908], [4.907, 9.695, 5.248], [1.524, 2.241, 10.539], [9.073, 8.654, 8.104], [1.058, 5.682, 10.231], [9.55, 4.272, 12.306], [7.741, 0.947, 11.085], [9.877, 6.161, 12.123], [1.613, 7.327, 12.437], [5.63, 9.943, 14.641], [5.136, 6.01, 10.804], [9.073, 1.132, 12.015], [8.628, 4.756, 13.606], [10.232, 4.988, 9.546], [6.342, 1.71, 7.495], [2.511, 9.424, 8.318], [1.383, 8.343, 5.808], [0.858, 5.553, 15.362], [2.467, 2.821, 7.256], [5.47, 8.047, 7.188], [5.261, 2.635, 6.679], [9.297, 4.272, 10.643], [9.355, 0.16, 6.445], [1.267, 4.969, 6.459], [10.402, 2.577, 6.37], [9.43, 6.233, 8.845], [3.481, 10.419, 5.66], [10.253, 1.352, 8.619], [1.801, 10.345, 9.442], [5.397, 6.386, 9.26], [2.72, 5.62, 6.138], [4.869, 3.303, 12.093], [9.225, 0.36, 13.398], [6.007, 1.6, 9.11], [7.329, 8.808, 12.836], [1.72, 2.756, 12.096], [7.583, 8.795, 5.86], [6.082, 9.27, 6.325], [6.246, 0.89, 10.548], [6.822, 8.508, 11.365], [9.219, 7.747, 9.405], [2.229, 6.995, 5.375], [10.242, 0.508, 11.064], [9.071, 9.065, 6.516], [2.196, 9.582, 5.09], [1.73, 1.513, 13.138], [1.453, 8.596, 7.414], [3.56, 4.339, 5.472], [7.881, 8.092, 10.235], [3.37, 10.364, 7.3], [-0.007, 8.061, 10.388], [4.518, 7.212, 8.197], [3.714, 2.834, 6.159], [5.385, 3.385, 13.6], [9.499, 3.655, 16.267], [3.212, 7.044, 12.643], [0.389, 4.47, 16.449], [3.247, 3.371, 12.153], [0.705, 0.993, 9.88], [5.237, 1.765, 11.536], [3.457, 1.497, 5.229], [0.081, 9.674, 21.712], [3.585, 1.9, 21.92], [7.118, 8.056, 18.182], [9.035, 2.667, 12.466], [0.46, 0.907, 17.161], [7.084, 0.428, 23.301], [0.07, 8.21, 18.109], [7.08, 9.674, 21.714], [6.147, 0.249, 18.162], [5.208, 8.884, 20.044], [1.966, 3.246, 20.049], [5.332, 6.835, 23.732], [7.239, 4.402, 19.545], [3.583, 0.426, 23.3], [8.855, 7.025, 18.416], [5.37, 2.137, 18.058], [5.678, 6.507, 17.46], [1.832, 8.265, 22.197], [8.833, 3.018, 22.216], [8.831, 4.392, 23.686], [1.834, 1.578, 23.736], [7.039, 9.571, 19.472], [5.332, 8.265, 22.196], [-0.002, 9.736, 19.515], [1.896, 2.082, 18.257], [9.092, 1.843, 17.604], [3.682, 4.687, 19.559], [1.885, 7.137, 18.339], [3.337, 9.788, 19.608], [7.082, 5.685, 23.311], [3.582, 5.685, 23.31], [3.53, 6.009, 17.799], [8.832, 6.834, 23.732], [5.331, 9.639, 23.664], [0.066, 2.955, 18.508], [1.83, 4.392, 23.685], [5.333, 3.017, 22.217], [4.989, 7.902, 16.265], [1.636, 3.399, 16.535], [8.846, 0.314, 19.01], [0.082, 5.684, 23.31], [1.875, 5.776, 19.802], [3.58, 4.425, 21.731], [0.083, 0.428, 23.3], [7.686, 7.557, 15.26], [8.303, 1.23, 15.923], [7.269, 2.937, 18.027], [0.081, 4.426, 21.73], [5.332, 4.393, 23.685], [7.083, 4.427, 21.73], [1.794, 8.421, 20.066], [0.082, 1.903, 21.921], [8.835, 9.637, 23.665], [1.831, 6.834, 23.73], [1.568, 0.48, 19.636], [3.582, 7.148, 21.915], [0.081, 7.148, 21.913], [8.832, 8.264, 22.197], [3.672, 0.832, 18.309], [8.828, 3.277, 20.175], [1.834, 3.017, 22.216], [8.833, 1.577, 23.738], [7.082, 7.148, 21.914], [7.084, 1.903, 21.922], [7.575, 5.571, 17.807], [5.149, 2.255, 16.137], [0.114, 4.487, 19.715], [5.335, 1.577, 23.739], [1.833, 9.64, 23.665], [5.499, 5.666, 19.407], [8.842, 8.458, 20.053], [3.578, 9.673, 21.712], [7.951, 9.808, 14.8], [0.615, 0.421, 14.946], [7.33, 3.477, 15.113], [3.658, 4.262, 15.397], [10.093, 9.084, 15.11], [3.653, 3.365, 18.064], [9.732, 6.934, 14.37], [5.412, 3.182, 20.011], [3.949, 8.464, 12.855], [3.926, 0.203, 13.221], [0.7, 3.94, 12.528], [8.966, 5.781, 19.912], [4.413, 9.967, 16.481], [2.782, -0.036, 15.157], [0.195, 5.548, 17.803], [3.081, 8.73, 17.953], [6.035, 7.061, 11.673], [5.476, 4.455, 11.115], [3.753, 6.148, 13.871], [5.726, 7.558, 14.249]]}, "run_times": ["melt and quench of 2 cells with the learned potential PET-MAD, 64 runs (164 atoms): 2,555 to 6,030 s each on 4 vCPUs (AMD EPYC, Intel Xeon).", "r²SCAN relaxation, 128 runs (164 atoms): 91 to 1,056 s each on 16 vCPUs (AMD EPYC, Intel Xeon).", "HSE06 single point, 4 runs (164 atoms): 394 to 1,043 s each on 16 vCPUs (AMD EPYC, Intel Xeon)."]}